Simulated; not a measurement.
{"formula": "BaZrSi3O9", "space_group": "P-6c2", "property": "pair of antisites", "of": {"defect": "Si and Zr on each other's sites", "charge": 0}, "method": {"name": "r²SCAN supercell, relaxed in a fixed cell", "program": "dft", "known_error": "It wasn't checked against measurement; in our tests larger cells changed it by up to 0.52 eV, and may change it by more where the two atoms aren't neighbours or leave their sites."}, "notes": ["Two nearby atoms of unlike elements, from among Ba, Si and Zr, were exchanged in a supercell of 84 atoms that repeats every 10.1 Å, and all atoms were relaxed in the fixed cell.", "Only the neutral defect was calculated, though in a crystal with a gap a charged one may cost less.", "The remaining notes are on the crystal's structure and ground state.", "The gap in r²SCAN is typically 20 to 30% too narrow, by our tests."], "values": {"energy_to_exchange_two_nearby_atoms_eV": 3.03}, "structure": {"cell": {"a": 6.785, "c": 10.059}, "sites": [["Ba", "2a", 0, 0, 0], ["Zr", "2c", "1/3", "2/3", 0], ["Si", "6k", 0.4436, 0.054, 0.25], ["O", "6k", 0.4213, 0.2842, 0.25], ["O", "12l", 0.0857, 0.4061, 0.117]], "relaxed_in": "r²SCAN", "starting_structure": "a calculated one from the Materials Project"}, "ground_state": {"method": "r²SCAN", "program": "dft", "energy_above_hull_meV_per_atom": 0, "magnetic_order": "none"}, "notes_on_the_results": {"notes": ["The cheapest pair is Si–Zr (3.44 Å), whose exchange takes 3.03 eV.", "The mean distance to the atoms that were nearest to each site goes from 1.63 to 1.97 Å with Zr on Si's site (4 O) and from 2.09 to 1.81 Å with Si on Zr's site (6 O, which end at 1.73 to 1.90 Å). The distances that shorten by 0.4 Å or more, to under 3.6 Å, are 2 O–Zr from 3.45 to 2.62 Å, 2 Ba–O from 3.56 to 3.09 Å, 1 Si–Zr from 4.06 to 3.29 Å, 1 O–Zr from 4.04 to 3.55 Å, 1 O–O from 2.84 to 2.38 Å, 5 O–O from 2.99 to 2.54 Å and 1 more, which may include new bonds. In all, 1 Zr and 1 O move by 0.6 Å.", "The crystal's gap in r²SCAN is 5.38 eV, and the swap leaves no level deep in it, and no free electrons or holes. Its filled levels lie up to about 0.1 eV above the valence band.", "A learned potential (PET-OMat) gave DFT its first guess. It also pushed the atoms around this pair to look for other minima, and the lowest that it reached in that way led DFT to the same energy as another starting structure. Further pairs were relaxed only with that potential, which puts Ba–Zr (3.92 Å) and Ba–Si (3.80 Å) higher, though it can misrank them."]}, "run_times": {"this_property": ["The learned potential PET-OMat, relaxations of a supercell with an antisite pair (84 atoms, 3 defect positions): 3.0 min on 16 vCPUs (AMD EPYC).", "r²SCAN relaxation in a fixed cell, 3 runs (84 atoms, 2×2×2 k-mesh): from 53 s (6 steps) to 93 s (8 steps) on 16 vCPUs (Intel Xeon), summing to 3.5 min.", "r²SCAN single point, 5 runs (84 atoms): from 52 s (2×2×2 k-mesh, spin-polarised) to 76 s (3×3×3 k-mesh) on 16 vCPUs (Intel Xeon), summing to 5.4 min.", "r²SCAN single point, 2 runs (28 atoms): 29 s (24 k-points) and 48 s (81 k-points) on 4 vCPUs (Intel Xeon).", "Together these used 3.2 vCPU-hours.", "Its runs, timed or not, include those on the perfect crystal."]}}